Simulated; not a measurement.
{"formula": "BN", "space_group": "F-43m", "property": "relaxed structure and ground state", "method": {"name": "r²SCAN-L", "program": "VASP 6.6.1", "in_general": "The crystal is relaxed with density functional theory in VASP, a plane-wave PAW code, using r²SCAN-L, a meta-GGA functional that takes the density's Laplacian in place of the orbitals' kinetic energy, with spin. DFT starts from a learned potential's guess (PET-MAD or PET-OMat) where that lies near the starting structure, and from the starting structure too where the guess goes far. A few collinear magnetic orders are tried wherever a moment survives, and the relaxation keeps the starting symmetry unless such an order lowers it. All this is at 0 K, for perfectly ordered crystals, without zero-point energy, spin–orbit coupling, a Hubbard U or long-range dispersion forces. VASP gives the energies, forces and stresses, and our own optimiser moves the atoms and the cell, with the stress corrected for the finite cutoff. With moments it converges badly in VASP at these settings. In our tests on 16 small magnets a tenth of its runs failed, and only four crystals had a result after four or more hours on 16 CPUs. Four elements that it doesn't take here converged in it to energies that seem too low by over 0.1 eV per atom, and a compound could do the same.", "caveats": ["In our tests this functional took one or more elements, which it isn't run on, to energies that seem too low by over 0.1 eV per atom. A compound could do the same."]}, "structure": {"cell": {"a": 3.619}, "sites": [["B", "4a", 0, 0, 0], ["N", "4c", 0.25, 0.25, 0.25]], "relaxed_in": "r²SCAN-L", "starting_structure": "a measured one from the Crystallography Open Database", "before_relaxation": {"space_group": "F-43m", "cell": {"a": 3.615}, "sites": [["B", "4a", 0, 0, 0], ["N", "4c", 0.25, 0.25, 0.25]]}}, "values": {"volume_Å3_per_atom": 5.92, "density_g_per_cm3": 3.48, "formation_energy_eV_per_atom": -1.228, "band_gap_eV": 4.76, "least_direct_gap_eV": 9.02, "magnetic_order": "none"}, "measured": ["Measured at an unlisted temperature: a = 3.615 Å (Wyckoff, Crystal Structures, volume 1, 1963; COD 9008834). That crystal was made under high pressure. The relaxed volume is 0.3% larger."], "notes_on_the_results": {"notes": ["Relaxed BN: space group F-43m, 2 atoms in the primitive cell, 5.92 Å³ per atom, 3.48 g/cm³", "Neighbours: B has 4 N at 1.57 Å. N has 4 B at 1.57 Å.", "Formation energy: −1.228 eV per atom, from α-rhombohedral B (space group R-3m) and N₂ molecules.", "Magnetism: no moments survive from a start with parallel spins.", "Band gap (r²SCAN-L): 4.76 eV, indirect, from Γ to X. The least direct gap is 9.02 eV, at Γ."]}, "run_times": {"this_calculation": ["VASP, r²SCAN-L single point, 2 runs (2 atoms): 12 s (12×12×12 k-mesh) and 14 s (7×7×7 k-mesh, spin-polarised, light settings) on 4 vCPUs (AMD EPYC).", "The learned potential PET-OMat, finite-difference Hessian to precondition DFT's relaxation (2 atoms): 6 s on 4 vCPUs (AMD EPYC).", "VASP, r²SCAN-L relaxation (2 atoms, 7×7×7 k-mesh, 3 steps): 18 s on 4 vCPUs (AMD EPYC).", "VASP, r²SCAN-L single point with band energies (2 atoms, 9×9×9 k-mesh, bands at 150 k-points): 38 s on 4 vCPUs (AMD EPYC).", "Together these used 5.9 vCPU-minutes."]}}